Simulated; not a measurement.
{"formula": "CuNb13O33", "space_group": "C2/m", "property": "Bader charges", "method": {"name": "r²SCAN, with Bader's analysis of the density", "program": "our DFT code", "known_error": "In our tests on over 100 crystals, our DFT code's and VASP's mean charges of an element differed by 0.01 e in the median, and by about 0.3 e at most, in perchlorates, where our DFT code's match a calculation with all the electrons."}, "notes": ["Sites are numbered by element in the order of the structure's list, and are given only where an element's atoms differ by 0.05 e or more.", "A Bader charge is not an oxidation state: in a salt it's usually smaller, and in an alloy it also counts how the atoms share the space.", "Our own script averages the atoms' charges, and gives any maximum of the density on a bond between two like atoms of a non-metal or metalloid to those atoms.", "The remaining notes are on the crystal's structure and ground state.", "r²SCAN binds monovalent Cu in oxides too weakly against divalent Cu and the metal, by about 0.1 eV for each Cu atom in our test against measurement. So it makes Cu₂O unstable against CuO and Cu, though the real one is stable.", "r²SCAN puts Cu's and Ag's filled d levels too high, so such a compound's gap is typically 0.8 to 1.5 eV too narrow, and can close."], "structure": {"cell": {"a": 22.618, "b": 3.811, "c": 15.502, "beta": 91.55}, "sites": [["Cu", "2a", 0, 0, 0], ["Nb", "2c", 0, 0, 0.5], ["Nb", "4i", 0.0694, 0, 0.7285], ["Nb", "4i", 0.088, 0, 0.1805], ["Nb", "4i", 0.1389, 0, 0.9665], ["Nb", "4i", 0.156, 0, 0.4082], ["Nb", "4i", 0.2242, 0, 0.6385], ["Nb", "4i", 0.2927, 0, 0.8726], ["O", "2d", 0, 0.5, 0.5], ["O", "4i", 0.0125, 0, 0.2116], ["O", "4i", 0.0345, 0, 0.6198], ["O", "4i", 0.0731, 0, 0.0487], ["O", "4i", 0.0825, 0, 0.453], ["O", "4i", 0.102, 0, 0.865], ["O", "4i", 0.129, 0, 0.2896], ["O", "4i", 0.1526, 0, 0.6931], ["O", "4i", 0.1821, 0, 0.1131], ["O", "4i", 0.1959, 0, 0.5267], ["O", "4i", 0.2235, 0, 0.9306], ["O", "4i", 0.2512, 0, 0.3624], ["O", "4i", 0.2664, 0, 0.7636], ["O", "4i", 0.3201, 0, 0.5989], ["O", "4i", 0.3455, 0, 0.0028], ["O", "4i", 0.3884, 0, 0.8336], ["O", "4i", 0.4294, 0, 0.2536]], "relaxed_in": "r²SCAN", "starting_structure": "a measured one from the Crystallography Open Database"}, "values": {"mean_charges_e": {"Cu": 0.71, "Nb": 2.89, "O": -1.16}, "charges_of_unlike_sites_e": {"Nb1": 2.98, "Nb2": 2.94, "Nb3": 2.86, "Nb4": 2.84, "Nb5": 2.91, "Nb6": 2.9, "Nb7": 2.84, "O1": -1.12, "O2": -1.1, "O3": -1.12, "O4": -1.22, "O5": -1.11, "O6": -1.08, "O7": -1.14, "O8": -1.13, "O9": -1.29, "O10": -1.12, "O11": -1.13, "O12": -1.23, "O13": -1.09, "O14": -1.22, "O15": -1.24, "O16": -1.23, "O17": -1.13}, "mean_basin_volumes_Å3": {"Cu": 21.7, "Nb": 9.4, "O": 15.3}}, "ground_state": {"method": "r²SCAN", "program": "our DFT code", "energy_above_hull_meV_per_atom": 3, "magnetic_order": "none"}, "notes_on_the_results": {"notes": ["The basins leave out 3% of the cell, where the density is under 0.001 electrons per bohr³."]}, "run_times": {"this_property": ["Our DFT code, r²SCAN single point with Bader charges (47 atoms, 80 k-points): 23 s on 16 vCPUs (AMD EPYC)."]}}